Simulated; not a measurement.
{"series": "Ions by the loss of F from ZrH₄₋ₙFₙ, in the gas", "what_changes": "the number of H ligands that F replaces, n", "about": "These values are gathered from the members' own records, and the series may have further members that aren't given here. A pair of members is compared in the methods that have both. The methods disagree on it if two put it in opposite orders, each by more than any stated margin, and it's otherwise too close to tell if one is within that margin. Signs are counted likewise. A percentage is null where the mean size is within the margin. Agreement between methods doesn't show that they're right.", "quantities": [{"quantity": "the threshold at 0 K of dissociative attachment, with the electron on what is lost, in eV", "methods_and_checks": ["A threshold is the least energy that an electron has to bring for the parts at rest, with no barrier or resonance calculated, and a negative one means that the step gives out energy. Single points in PySCF, in a triple-zeta basis with diffuse functions (quadruple zeta for CCSD(T)), on ωB97X-D3(BJ) structures, with a shared spin–orbit shift and, unless the value is vertical, zero-point energy. A member may never have been made. Each ion has the lowest form that any start reached. Other isomers weren't searched for, and may lie lower. Thresholds of attachment aren't checked against measurements."], "members": [{"member": "e⁻ + ZrH2F2 → ZrH2F + F⁻", "ωB97M-V": 3.57, "PBE0-D3(BJ)": 3.55, "r²SCAN-D4": 3.62, "B2GP-PLYP-D3(BJ)": 3.56, "CCSD(T)": 3.62}, {"member": "e⁻ + ZrHF3 → ZrHF2 + F⁻", "ωB97M-V": 3.49, "PBE0-D3(BJ)": 3.48, "r²SCAN-D4": 3.55, "B2GP-PLYP-D3(BJ)": 3.48, "CCSD(T)": 3.53}, {"member": "e⁻ + ZrF4 → ZrF3 + F⁻", "ωB97M-V": 3.37, "PBE0-D3(BJ)": 3.35, "r²SCAN-D4": 3.42, "B2GP-PLYP-D3(BJ)": 3.35, "CCSD(T)": 3.41}], "agreement": {"margin": 0.05, "all methods": {"on_each_member's_sign": {"agree": 3, "disagree": 0}, "on_each_pair's_order": {"agree": 3, "disagree": 0}}, "PBE0-D3(BJ) against ωB97M-V": {"on_each_member's_sign": {"agree": 3, "disagree": 0}, "on_each_pair's_order": {"agree": 3, "disagree": 0}, "mean_difference": -0.0167, "mean_absolute_difference_as_percent_of_the_mean_size": 0.5, "mean_absolute_difference_in_changes_between_members_as_percent_of_their_mean_size": 5.0}, "r²SCAN-D4 against ωB97M-V": {"on_each_member's_sign": {"agree": 3, "disagree": 0}, "on_each_pair's_order": {"agree": 3, "disagree": 0}, "mean_difference": 0.0533, "mean_absolute_difference_as_percent_of_the_mean_size": 1.5, "mean_absolute_difference_in_changes_between_members_as_percent_of_their_mean_size": 5.0}, "B2GP-PLYP-D3(BJ) against ωB97M-V": {"on_each_member's_sign": {"agree": 3, "disagree": 0}, "on_each_pair's_order": {"agree": 3, "disagree": 0}, "mean_difference": -0.0133, "mean_absolute_difference_as_percent_of_the_mean_size": 0.4, "mean_absolute_difference_in_changes_between_members_as_percent_of_their_mean_size": 5.0}, "CCSD(T) against ωB97M-V": {"on_each_member's_sign": {"agree": 3, "disagree": 0}, "on_each_pair's_order": {"agree": 3, "disagree": 0}, "mean_difference": 0.0433, "mean_absolute_difference_as_percent_of_the_mean_size": 1.2, "mean_absolute_difference_in_changes_between_members_as_percent_of_their_mean_size": 5.0}}}, {"quantity": "the threshold at 0 K of dissociative ionisation, in eV", "methods_and_checks": ["A threshold is the least energy that an electron has to bring for the parts at rest, with no barrier or resonance calculated, and a negative one means that the step gives out energy. Single points in PySCF, in a triple-zeta basis with diffuse functions (quadruple zeta for CCSD(T)), on ωB97X-D3(BJ) structures, with a shared spin–orbit shift and, unless the value is vertical, zero-point energy. A member may never have been made. Each ion has the lowest form that any start reached. Other isomers weren't searched for, and may lie lower. The check that follows covers only the members that are marked as within it. On 16 measured thresholds of dissociative ionisation (of halomethanes, three hydrides and three carbonyls), ωB97M-V is off by a mean of 0.25 eV (2.1%), which passes the limit of 3% that was set beforehand, as do its trends."], "members": [{"member": "e⁻ + ZrH2F2 → ZrH2F⁺ + F + 2 e⁻", "ωB97M-V": 14.41, "PBE0-D3(BJ)": 14.31, "r²SCAN-D4": 14.45, "B2GP-PLYP-D3(BJ)": 14.46, "CCSD(T)": 14.49}, {"member": "e⁻ + ZrHF3 → ZrHF2⁺ + F + 2 e⁻", "ωB97M-V": 14.52, "PBE0-D3(BJ)": 14.41, "r²SCAN-D4": 14.51, "B2GP-PLYP-D3(BJ)": 14.56, "CCSD(T)": 14.6}, {"member": "e⁻ + ZrF4 → ZrF3⁺ + F + 2 e⁻", "ωB97M-V": 14.59, "PBE0-D3(BJ)": 14.49, "r²SCAN-D4": 14.56, "B2GP-PLYP-D3(BJ)": 14.65, "CCSD(T)": 14.69}], "agreement": {"margin": 0.05, "all methods": {"on_each_member's_sign": {"agree": 3, "disagree": 0}, "on_each_pair's_order": {"agree": 2, "disagree": 0, "too_close_to_tell": 1}}, "PBE0-D3(BJ) against ωB97M-V": {"on_each_member's_sign": {"agree": 3, "disagree": 0}, "on_each_pair's_order": {"agree": 3, "disagree": 0}, "mean_difference": -0.103, "mean_absolute_difference_as_percent_of_the_mean_size": 0.7, "mean_absolute_difference_in_changes_between_members_as_percent_of_their_mean_size": 5.6}, "r²SCAN-D4 against ωB97M-V": {"on_each_member's_sign": {"agree": 3, "disagree": 0}, "on_each_pair's_order": {"agree": 2, "disagree": 0, "too_close_to_tell": 1}, "mean_difference": 0.0, "mean_absolute_difference_as_percent_of_the_mean_size": 0.2, "mean_absolute_difference_in_changes_between_members_as_percent_of_their_mean_size": 38.9}, "B2GP-PLYP-D3(BJ) against ωB97M-V": {"on_each_member's_sign": {"agree": 3, "disagree": 0}, "on_each_pair's_order": {"agree": 3, "disagree": 0}, "mean_difference": 0.05, "mean_absolute_difference_as_percent_of_the_mean_size": 0.3, "mean_absolute_difference_in_changes_between_members_as_percent_of_their_mean_size": 11.1}, "CCSD(T) against ωB97M-V": {"on_each_member's_sign": {"agree": 3, "disagree": 0}, "on_each_pair's_order": {"agree": 3, "disagree": 0}, "mean_difference": 0.0867, "mean_absolute_difference_as_percent_of_the_mean_size": 0.6, "mean_absolute_difference_in_changes_between_members_as_percent_of_their_mean_size": 11.1}}}, {"quantity": "the threshold at 0 K of dissociative attachment, with the electron on what remains, in eV", "methods_and_checks": ["A threshold is the least energy that an electron has to bring for the parts at rest, with no barrier or resonance calculated, and a negative one means that the step gives out energy. Single points in PySCF, in a triple-zeta basis with diffuse functions (quadruple zeta for CCSD(T)), on ωB97X-D3(BJ) structures, with a shared spin–orbit shift and, unless the value is vertical, zero-point energy. A member may never have been made. Each ion has the lowest form that any start reached. Other isomers weren't searched for, and may lie lower. Thresholds of attachment aren't checked against measurements."], "members": [{"member": "e⁻ + ZrH2F2 → ZrH2F⁻ + F", "note": "The methods disagree on the spin of ZrH2F⁻: the singlet is lower in B2GP-PLYP-D3(BJ), by up to 0.04 eV. The relaxed ZrH2F⁻ is taken as the triplet in every method.", "ωB97M-V": 6.16, "PBE0-D3(BJ)": 5.95, "r²SCAN-D4": 6.07, "B2GP-PLYP-D3(BJ)": 6.24, "CCSD(T)": 6.23}, {"member": "e⁻ + ZrHF3 → ZrHF2⁻ + F", "ωB97M-V": 6.01, "PBE0-D3(BJ)": 5.9, "r²SCAN-D4": 5.98, "B2GP-PLYP-D3(BJ)": 6.02, "CCSD(T)": 5.95}, {"member": "e⁻ + ZrF4 → ZrF3⁻ + F", "ωB97M-V": 5.7, "PBE0-D3(BJ)": 5.68, "r²SCAN-D4": 5.88, "B2GP-PLYP-D3(BJ)": 5.69, "CCSD(T)": 5.63}], "agreement": {"margin": 0.05, "all methods": {"on_each_member's_sign": {"agree": 3, "disagree": 0}, "on_each_pair's_order": {"agree": 2, "disagree": 0, "too_close_to_tell": 1}}, "PBE0-D3(BJ) against ωB97M-V": {"on_each_member's_sign": {"agree": 3, "disagree": 0}, "on_each_pair's_order": {"agree": 2, "disagree": 0, "too_close_to_tell": 1}, "mean_difference": -0.113, "mean_absolute_difference_as_percent_of_the_mean_size": 1.9, "mean_absolute_difference_in_changes_between_members_as_percent_of_their_mean_size": 41.3}, "r²SCAN-D4 against ωB97M-V": {"on_each_member's_sign": {"agree": 3, "disagree": 0}, "on_each_pair's_order": {"agree": 3, "disagree": 0}, "mean_difference": 0.02, "mean_absolute_difference_as_percent_of_the_mean_size": 1.7, "mean_absolute_difference_in_changes_between_members_as_percent_of_their_mean_size": 58.7}, "B2GP-PLYP-D3(BJ) against ωB97M-V": {"on_each_member's_sign": {"agree": 3, "disagree": 0}, "on_each_pair's_order": {"agree": 3, "disagree": 0}, "mean_difference": 0.0267, "mean_absolute_difference_as_percent_of_the_mean_size": 0.6, "mean_absolute_difference_in_changes_between_members_as_percent_of_their_mean_size": 19.6}, "CCSD(T) against ωB97M-V": {"on_each_member's_sign": {"agree": 3, "disagree": 0}, "on_each_pair's_order": {"agree": 3, "disagree": 0}, "mean_difference": -0.02, "mean_absolute_difference_as_percent_of_the_mean_size": 1.1, "mean_absolute_difference_in_changes_between_members_as_percent_of_their_mean_size": 30.4}}}]}